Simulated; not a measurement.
{"formula": "BaHf3N4", "space_group": "P6_3/mmc", "property": "relaxed structure and formation energy", "method": {"name": "r²SCAN", "program": "dft", "known_error": "On compounds other than oxides and halides in our tests, it missed measured formation enthalpies by 0.06 eV per atom and volumes by 1.6% on average. Its competing phases and elements may have used any of our builds. Put on one zero, their energies agreed within 0.13 meV per atom in nine of ten, but about one magnetic run in fifty ended in another state."}, "notes": ["The values with spin–orbit coupling rest on a further run, with no atom moved. All the others leave it out.", "The hull is built from a list of measured and predicted phases of these elements, in the same method. Most of those were relaxed by a learned potential and then loosely by DFT, which in a few left the potential's cell as it was.", "In our tests the cohesive energies of 22 transition metals missed by 0.4 eV per atom on average, and a compound carries its elements' errors in proportion.", "The states at the Fermi level are averaged over about 0.1 eV.", "A label such as Hf1 counts that element's sites, in the structure's order.", "The formation energy is relative to bcc Ba, hcp Hf and N₂ molecules.", "Our list of phases has no other structure of this formula, so none was compared."], "values": {"formation_energy_eV_per_atom": -1.683, "energy_above_hull_meV_per_atom": 64, "cohesive_energy_eV_per_atom": 6.72, "band_gap_eV": 0.0, "states_at_fermi_level_per_eV_per_atom": 0.25, "unenhanced_sommerfeld_coefficient_mJ_per_K2_per_mol_of_atoms": 0.6, "density_g_per_cm3": 11.24, "volume_Å3_per_atom": 13.45, "magnetic_order": "none", "formation_energy_with_spin_orbit_eV_per_atom": -1.678, "band_gap_with_spin_orbit_eV": 0.0, "states_at_fermi_level_with_spin_orbit_per_eV_per_atom": 0.26, "dimensions_of_bonding": 3, "is_polar": false, "nearest_neighbours_Å": {"Hf–N": 2.17, "Ba–N": 2.81}, "neighbours": {"Ba": "6 N at 2.81 Å [distorted BaN₆ trigonal prism]", "Hf1": "6 N at 2.29 Å and 12 Hf (6 at 3.25 and 6 at 3.27 Å) [HfN₆ octahedron]", "Hf2": "6 N (3 at 2.17 and 3 at 2.33 Å) and 9 Hf (3 at 3.25 and 6 at 3.27 Å) [HfN₆ octahedron, angles 86 to 98°]", "N1": "3 Hf at 2.17 Å and 3 Ba at 2.81 Å", "N2": "6 Hf (3 at 2.29 and 3 at 2.33 Å)"}, "shortest_distances_of_other_pairs_Å": {"Ba–Ba": 3.27, "Ba–Hf": 3.68}, "lowest_mixture_of_other_formulas": [{"formula": "HfN", "space_group": "P6_3/mmc", "share_of_atoms": 0.5, "formation_energy_eV_per_atom": -1.918, "structure_is_from": "OQMD"}, {"formula": "BaHfN2", "space_group": "P4/nmm", "share_of_atoms": 0.5, "formation_energy_eV_per_atom": -1.575, "structure_is_from": "the Materials Project"}], "energy_above_that_mixture_meV_per_atom": 64}, "structure": {"cell": {"a": 3.272, "c": 23.224}, "sites": [["Ba", "2c", "1/3", "2/3", 0.25], ["Hf", "2a", 0, 0, 0], ["Hf", "4f", "1/3", "2/3", 0.6141], ["N", "4e", 0, 0, 0.1605], ["N", "4f", "1/3", "2/3", 0.0554]], "relaxed_in": "r²SCAN", "before_relaxation": {"source": "a guess, made by putting other elements into a known structure and scaling its cell", "space_group": "P6_3/mmc", "cell": {"a": 3.327, "c": 22.767}, "sites": [["Ba", "2c", "1/3", "2/3", 0.25], ["Hf", "2a", 0, 0, 0], ["Hf", "4f", "1/3", "2/3", 0.618], ["N", "4e", 0, 0, 0.1685], ["N", "4f", "1/3", "2/3", 0.0579]]}}, "notes_on_the_results": {"notes": ["DFT reaches this structure both by itself and after a learned potential has taken the relaxation's first steps. No distortion of lower symmetry was looked for, except any that an order of spins or orbitals brings, so the crystal may be unstable against one.", "Through its 6 N, Ba shares edges with 6 Ba and 6 Hf, and corners with 6 Hf. Through its 6 N, Hf1 shares edges with 12 Hf, and corners with 6 Hf (Hf–N–Hf 178°). Through its 6 N, Hf2 shares edges with 3 Ba and 9 Hf, and corners with 3 Ba and 3 Hf (Hf–N–Hf 178°).", "The HfN in the mixture lies 39 meV per atom below a measured form, which is in space group Fm-3m (COD 1539063).", "No lower state came from starting with parallel spins."]}, "run_times": {"relaxation_and_ground_state": ["The learned potential PET-MAD, first guess at the structure, which DFT may not use (16 atoms): 14 s on 4 vCPUs (Intel Xeon).", "r²SCAN single point, 5 runs (16 atoms): from 11 s (49 k-points, spin-polarised) to 25 s (242 k-points, spin-polarised, light settings) on 4 vCPUs (AMD EPYC), summing to 90 s.", "r²SCAN single point (16 atoms, 675 k-points): 9 s on 16 vCPUs (AMD EPYC).", "r²SCAN relaxation, 3 runs (16 atoms): from 6 s (128 k-points, 6 steps) to 18 s (675 k-points, 5 steps) on 16 vCPUs, summing to 36 s.", "r²SCAN single point with band energies (16 atoms, 288 k-points, bands at 106 k-points): 10 s on 16 vCPUs (AMD EPYC).", "r²SCAN single point with density of states (16 atoms, 162 k-points, 1,296-point k-mesh for the density of states): 16 s on 16 vCPUs (AMD EPYC).", "r²SCAN+SOC single point with density of states (16 atoms, 162 k-points, 1,296-point k-mesh for the density of states): 45 s on 16 vCPUs (AMD EPYC).", "Together these used 38 vCPU-minutes."]}}